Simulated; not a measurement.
{"formula": "LaAl2", "space_group": "P6/mmm", "property": "optical response and colour of a metal", "method": {"name": "r²SCAN", "program": "dft", "known_error": "In our tests on 21 metals, its reflectance near 633 nm missed the measured one by 4 percentage points in the median, but by 19 to 28 in copper, TiN and AuAl₂, and in an earlier test by 38 in VN."}, "notes": ["The spectrum is that of independent particles, without local fields or spin–orbit coupling. The free electrons' damping isn't calculated, but taken as 0.1 eV. The transitions between bands are smeared by 0.1 eV, and their lifetimes, which would smooth peaks and dips, are left out.", "A reflectance is a flat surface's at normal incidence, and the colour is that of its mirror reflection in daylight. They and ε are means over polarisations. The film is free-standing and has that mean ε, and the sunlight is AM1.5G. The sphere is far smaller than the wavelength, and a value for a range is a mean over photon energy. The dip is the lowest clear local minimum from 390 to 750 nm, and its place is only rough.", "r²SCAN misplaces the f levels of La, so the transitions from or to them are unreliable.", "The lowest plasmon is taken as the first energy at which ε₁ rises through zero with an ε₂ under 2, or under 5 if that zero is sharp. The strongest peak of energy loss can lie far higher. Over 8 eV ε₁ often grazes zero, so the plasmon can be many eV wide, and another zero could have counted. Its energy hasn't been tested against measurement."], "values": {"unscreened_plasma_energy_of_free_electrons_eV": 3.72, "least_unscreened_plasma_energy_over_polarisations_eV": 3.04, "polarisation_of_plasmon_and_onset": "across c", "lowest_plasmon_eV": 12.45, "interband_onset_eV": null, "reflectance_percent": {"450 nm": 52, "550 nm": 47, "633 nm": 46, "650 nm": 46}, "permittivity_at_633_nm": {"ε1": 4.3, "ε2": 16}, "dip_in_reflectance": {"wavelength_nm": 650, "reflectance_percent": 46}, "interband_ε2": {"0.5 eV": 14, "0.75 eV": 13, "1 eV": 17, "1.25 eV": 22, "1.5 eV": 18, "2 eV": 16, "3 eV": 12, "5 eV": 9.5}, "colour_CIELAB": {"L*": 74, "a*": 0, "b*": -4, "C*": 4}, "sunlight_absorbed_by_an_opaque_piece_percent": 50, "daylight_through_a_10_nm_film_percent": 27, "width_of_hyperbolic_range_eV": 0.0, "absorption_of_a_small_sphere_in_water_um2_per_um3": {"400 to 700 nm": 15, "700 to 1350 nm": 5.7}, "mean_interband_ε2_from_800_to_2500_nm": 16}, "structure": {"cell": {"a": 4.465, "c": 4.471}, "sites": [["La", "1a", 0, 0, 0], ["Al", "2d", "1/3", "2/3", 0.5]], "relaxed_in": "r²SCAN", "starting_structure": "a calculated one from the Alexandria database"}, "ground_state": {"method": "r²SCAN", "program": "dft", "energy_above_hull_meV_per_atom": 27, "magnetic_order": "none"}, "notes_on_the_results": {"notes": ["The free electrons' plasma energy is 3.72 eV (4.0 across c and 3.0 along c). The plasmon is given for light polarised across c, where the crystal conducts best. That polarisation's ε₁ first rises through zero at 0.73 eV, but with an ε₂ of 18 that is too damped to count as a plasmon. The lowest zero that is sharp, or has little loss, is the plasmon at 12.45 eV.", "Up to 8 eV, the mean ε₂ of the transitions between bands has local peaks of 22 at 1.2 eV and 12 at 4.6 eV. For light polarised across c, the ε₂ of the transitions between bands is already over 1 at 0.3 eV, the lowest energy that is looked at, so no onset is given. A clear window, in which it stays under 1 just above the plasmon, is looked for only where the plasmon lies under 5 eV.", "At 633 nm, depending on the polarisation, it reflects 43% across c and 52% along c, a contrast of 9 points.", "Between 0.5 and 5 eV, a small sphere of it in water absorbs with its most prominent peak at 3.76 eV, where its cross-section for each volume is 45 μm² per μm³ and ε is −0.98 + 7.1i for the polarisation that absorbs most. By 5 eV that cross-section has risen further, to 56. The sphere's plasmon needs ε₁ near −3.5 and a small ε₂.", "From 3.04 eV to 3.88 eV, ε₁ is negative for one polarisation and positive for another, and that is the widest of several such stretches. But to count as hyperbolic it has to be larger in size than ε₂ in both, and no such range is 0.05 eV wide. Within that stretch it comes nearest at 3.44 eV, where ε is −3.6 + 9.1i across c and 3.1 + 10i along c.", "The remaining notes are on the crystal's structure and ground state.", "The crystal lies 27 meV per atom above another structure of this formula, one from the Materials Project in space group Fd-3m."]}, "run_times": {"this_property": ["r²SCAN single point with independent-particle optics (3 atoms, 10×10×10 k-mesh, 44 bands, k·p interpolation between the k-points): 35 s on 4 vCPUs (Intel Xeon)."]}}